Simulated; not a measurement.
{"formula": "SrCa7Mg5", "space_group": "Imm2", "property": "orbital make-up of the electronic states", "method": {"name": "r²SCAN, with Löwdin's projections of the states", "program": "our DFT code", "known_error": "In our tests on 61 crystals, our DFT code and VASP agreed within 0.05 eV on a centre and 1 point on a share nine times in ten, but another choice of orbitals often changes a share by 10 to 60% of itself, and typically moves a centre by 0.1 eV, or by 0.3 for an early metal's d and 0.7 for a metal's p."}, "notes": ["Our DFT code projects the states on free atoms' orbitals, made orthogonal by Löwdin's method, and our own script averages over energy, so counts and shares are approximate.", "Densities of states are of both spins, and are converged to about 5%, except beside narrow peaks and in dips. Those at the Fermi level are averaged over about 0.1 eV, so beside a steep edge they take in its tail.", "The empty d shells of Sr and Ca are projected on for the shares, and not for the counts.", "The d shells of Sr and Ca are wide enough to take in part of the neighbours' states, so their weight at the Fermi level can be too high."], "caution": "Some of these results are doubtful; see the notes after them.", "values": {"states_at_the_fermi_level_per_eV_per_atom": 0.83, "mean_states_per_eV_per_atom_in_ranges_from_the_fermi_level": {"−1.5 to 0 eV": 0.64, "−0.3 to 0 eV": 0.85, "0 to 0.3 eV": 0.81, "0 to 1.5 eV": 1.02}, "shares_at_the_fermi_level_percent": {"Ca 3d": 50, "Sr 4d": 9, "the rest": 41}, "states_at_the_fermi_level_per_eV_per_atom_of_its_element": {"Sr 4d": 0.96, "Ca 3d": 0.77}}, "structure": {"cell": {"a": 6.698, "b": 11.603, "c": 11.855}, "sites": [["Sr", "2a", 0, 0, 0], ["Ca", "2a", 0, 0, 0.3354], ["Ca", "2a", 0, 0, 0.6491], ["Ca", "2b", 0, 0.5, 0.2612], ["Ca", "4d", 0, 0.3031, 0.4944], ["Ca", "4d", 0, 0.3443, 0.9809], ["Mg", "2b", 0, 0.5, 0.7152], ["Mg", "8e", 0.2491, 0.2427, 0.2379]], "relaxed_in": "r²SCAN", "starting_structure": "a calculated one from the Alexandria database"}, "ground_state": {"method": "r²SCAN", "program": "our DFT code", "energy_above_hull_meV_per_atom": 51, "magnetic_order": "none"}, "notes_on_the_results": {"notes": ["This analysis names no shell of its elements.", "Within 1.5 eV of the Fermi level the density of states, per eV and atom and averaged over about 0.1 eV, is highest (1.21) at +0.75 eV. Within 1.5 eV of the Fermi level it is lowest (0.42) at −1.40 eV.", "The rest of the states lies in shells that aren't named, such as most elements' outer s, or in no orbital, as between the atoms. At the Fermi level it is so large that the named shells are a poor description. Most metals' empty p shells aren't projected on, so their neighbours' counts and shares take in part of that weight."]}, "run_times": {"this_property": ["Our DFT code, r²SCAN single point with density of states (13 atoms, 6×6×6 k-mesh, 11×11×11 k-mesh for the density of states): 4.1 min on 16 vCPUs (Intel Xeon)."]}}